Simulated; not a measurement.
{"formula": "Sr10Nb5O14N5", "space_group": "C2/m", "property": "magnetic moments under pressure", "method": {"name": "r²SCAN, from cells of slightly less and more volume with the shape and atoms relaxed, at 0 K", "program": "dft", "known_error": "In our tests of r²SCAN on three strongly magnetic metals, the net moment's fall with pressure was within 12% of the measured one in two of them, but three times too small in YFe₂, and in 29 crystals whose d ln m/d ln V was 1 or more, another meta-GGA found no magnetic order in half, and typically differed by a factor of two in the rest."}, "notes": ["The remaining notes are on the crystal's structure and ground state.", "Without a U, r²SCAN can turn an insulating oxide or halide with moments into a metal.", "r²SCAN can give a metal moments that are too large, or that the real one lacks, and can choose the wrong order."], "caution": "Some of these results are doubtful; see the notes after them.", "structure": {"cell": {"a": 12.655, "b": 12.664, "c": 8.964, "beta": 134.35}, "sites": [["Sr", "4g", 0, 0.3566, 0], ["Sr", "8j", 0.0988, 0.144, 0.4015], ["Sr", "8j", 0.2031, 0.353, 0.8015], ["Nb", "2a", 0, 0, 0], ["Nb", "4i", 0.1987, 0, 0.8007], ["Nb", "4i", 0.4003, 0, 0.6019], ["O", "4g", 0, 0.1622, 0], ["O", "4i", 0.0918, 0, 0.8885], ["O", "4i", 0.3065, 0, 0.7053], ["O", "8j", 0.0918, 0.3401, 0.4099], ["O", "8j", 0.2047, 0.1598, 0.7978], ["N", "2c", 0, 0, 0.5], ["N", "4i", 0.2063, 0, 0.2983], ["N", "4i", 0.3965, 0, 0.1095]], "relaxed_in": "r²SCAN", "starting_structure": "a calculated one from the Materials Project"}, "values": {"log_moment_slope_with_log_volume": null, "hydrostatic_bulk_modulus_GPa": 127}, "ground_state": {"method": "r²SCAN", "program": "dft", "energy_above_hull_meV_per_atom": 100, "magnetic_order": "ferromagnetic"}, "notes_on_the_results": {"notes": ["With 2% less and more volume (steps of 0.02 in ln V), and the shape and atoms relaxed, in the same magnetic order, the pressure changes by +2.65 and −2.42 GPa, which is a bulk modulus of 127 GPa. Each 1% of volume changes a by 0.42%, b by 0.28% and c by 0.40%, and the angles too.", "The moments are too weak for a slope, at 0.031 μB per atom. From the squeezed cell to the stretched one, the integral of the spin density's size is 0.031, 0.031 and 0.031 μB per atom.", "Its elastic constants didn't settle whether the structure is mechanically stable, and these results are for it with its symmetry kept.", "The remaining notes are on the crystal's structure and ground state.", "The ground state's Fermi level lies about 1.0 eV above a gap of about 0.6 eV, with 2 electrons between them for every 34 atoms."]}, "run_times": {"this_property": ["r²SCAN relaxation in a fixed cell, 7 runs (34 atoms, 192 k-points, spin-polarised): from 2.3 min to 6.3 min (both of those: 5 steps) on 16 vCPUs, summing to 35 min."]}}